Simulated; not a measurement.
{"series": "Ions by the loss of Cl from MCl(NHMe), in the gas", "what_changes": "the central atom, M", "about": "These values are gathered from the members' own records, and the series may have further members that aren't given here. A pair of members is compared in the methods that have both. The methods disagree on it if two put it in opposite orders, each by more than any stated margin, and it's otherwise too close to tell if one is within that margin. Signs are counted likewise. A percentage is null where the mean size is within the margin. Agreement between methods doesn't show that they're right.", "quantities": [{"quantity": "the threshold at 0 K of dissociative attachment, with the electron on what is lost, in eV", "methods_and_checks": ["A threshold is the least energy that an electron has to bring for the parts at rest, with no barrier or resonance calculated, and a negative one means that the step gives out energy. Single points in PySCF, in a triple-zeta basis with diffuse functions (quadruple zeta for CCSD(T)), on ωB97X-D3(BJ) structures, with a shared spin–orbit shift and, unless the value is vertical, zero-point energy. A member may never have been made. Each ion has the lowest form that any start reached. Other isomers weren't searched for, and may lie lower. Thresholds of attachment aren't checked against measurements."], "members": [{"member": "e⁻ + MgCl(NHMe) → Mg(NHMe) + Cl⁻", "ωB97M-V": 1.34, "PBE0-D3(BJ)": 1.18, "r²SCAN-D4": 1.19, "B2GP-PLYP-D3(BJ)": 1.26, "CCSD(T)": 1.33}, {"member": "e⁻ + AlCl(NHMe) → Al(NHMe) + Cl⁻", "ωB97M-V": -0.37, "PBE0-D3(BJ)": -0.07, "r²SCAN-D4": 0.09, "B2GP-PLYP-D3(BJ)": -0.15, "CCSD(T)": -0.22}, {"member": "e⁻ + SiCl(NHMe) → Si(NHMe) + Cl⁻", "ωB97M-V": 1.03, "PBE0-D3(BJ)": 0.94, "r²SCAN-D4": 0.9, "B2GP-PLYP-D3(BJ)": 0.95, "CCSD(T)": 0.95}, {"member": "e⁻ + SeCl(NHMe) → Se(NHMe) + Cl⁻", "ωB97M-V": -1.02, "PBE0-D3(BJ)": -0.92, "r²SCAN-D4": -0.97, "B2GP-PLYP-D3(BJ)": -1.02, "CCSD(T)": -0.97}, {"member": "e⁻ + TeCl(NHMe) → Te(NHMe) + Cl⁻", "ωB97M-V": -0.83, "PBE0-D3(BJ)": -0.74, "r²SCAN-D4": -0.81, "B2GP-PLYP-D3(BJ)": -0.81, "CCSD(T)": -0.76}], "agreement": {"margin": 0.05, "all methods": {"on_each_member's_sign": {"agree": 4, "disagree": 1}, "on_each_pair's_order": {"agree": 10, "disagree": 0}}, "PBE0-D3(BJ) against ωB97M-V": {"on_each_member's_sign": {"agree": 5, "disagree": 0}, "on_each_pair's_order": {"agree": 10, "disagree": 0}, "mean_difference": 0.048, "mean_absolute_difference_as_percent_of_the_mean_size": 16.1, "mean_absolute_difference_in_changes_between_members_as_percent_of_their_mean_size": 16.9}, "r²SCAN-D4 against ωB97M-V": {"on_each_member's_sign": {"agree": 4, "disagree": 1}, "on_each_pair's_order": {"agree": 10, "disagree": 0}, "mean_difference": 0.05, "mean_absolute_difference_as_percent_of_the_mean_size": 17.6, "mean_absolute_difference_in_changes_between_members_as_percent_of_their_mean_size": 21.3}, "B2GP-PLYP-D3(BJ) against ωB97M-V": {"on_each_member's_sign": {"agree": 5, "disagree": 0}, "on_each_pair's_order": {"agree": 10, "disagree": 0}, "mean_difference": 0.016, "mean_absolute_difference_as_percent_of_the_mean_size": 8.7, "mean_absolute_difference_in_changes_between_members_as_percent_of_their_mean_size": 10.6}, "CCSD(T) against ωB97M-V": {"on_each_member's_sign": {"agree": 5, "disagree": 0}, "on_each_pair's_order": {"agree": 10, "disagree": 0}, "mean_difference": 0.036, "mean_absolute_difference_as_percent_of_the_mean_size": 7.8, "mean_absolute_difference_in_changes_between_members_as_percent_of_their_mean_size": 8.2}}}, {"quantity": "the threshold at 0 K of dissociative ionisation, in eV", "methods_and_checks": ["A threshold is the least energy that an electron has to bring for the parts at rest, with no barrier or resonance calculated, and a negative one means that the step gives out energy. Single points in PySCF, in a triple-zeta basis with diffuse functions (quadruple zeta for CCSD(T)), on ωB97X-D3(BJ) structures, with a shared spin–orbit shift and, unless the value is vertical, zero-point energy. A member may never have been made. Each ion has the lowest form that any start reached. Other isomers weren't searched for, and may lie lower. The check that follows covers only the members that are marked as within it. On 16 measured thresholds of dissociative ionisation (of halomethanes, three hydrides and three carbonyls), ωB97M-V is off by a mean of 0.25 eV (2.1%), which passes the limit of 3% that was set beforehand, as do its trends."], "members": [{"member": "e⁻ + MgCl(NHMe) → Mg(NHMe)⁺ + Cl + 2 e⁻", "ωB97M-V": 11.84, "PBE0-D3(BJ)": 11.82, "r²SCAN-D4": 11.88, "B2GP-PLYP-D3(BJ)": 11.79, "CCSD(T)": 11.85}, {"member": "e⁻ + SiCl(NHMe) → Si(NHMe)⁺ + Cl + 2 e⁻", "ωB97M-V": 11.06, "PBE0-D3(BJ)": 11.22, "r²SCAN-D4": 11.29, "B2GP-PLYP-D3(BJ)": 11.04, "CCSD(T)": 11.1}, {"member": "e⁻ + SeCl(NHMe) → Se(NHMe)⁺ + Cl + 2 e⁻", "ωB97M-V": 10.66, "PBE0-D3(BJ)": 10.76, "r²SCAN-D4": 10.73, "B2GP-PLYP-D3(BJ)": 10.51, "CCSD(T)": 10.51}, {"member": "e⁻ + TeCl(NHMe) → Te(NHMe)⁺ + Cl + 2 e⁻", "note": "The triplet of Te(NHMe)⁺ lies too close to its singlet to be sure of its spin. In ωB97M-V, Te(NHMe)⁺ is a mixture of spins (⟨S²⟩ is 0.38, against 0.00 for a pure singlet), and no energy is corrected for that.", "ωB97M-V": 10.54, "PBE0-D3(BJ)": 10.54, "r²SCAN-D4": 10.5, "B2GP-PLYP-D3(BJ)": 10.41, "CCSD(T)": 10.43}], "agreement": {"margin": 0.05, "all methods": {"on_each_member's_sign": {"agree": 4, "disagree": 0}, "on_each_pair's_order": {"agree": 6, "disagree": 0}}, "PBE0-D3(BJ) against ωB97M-V": {"on_each_member's_sign": {"agree": 4, "disagree": 0}, "on_each_pair's_order": {"agree": 6, "disagree": 0}, "mean_difference": 0.06, "mean_absolute_difference_as_percent_of_the_mean_size": 0.6, "mean_absolute_difference_in_changes_between_members_as_percent_of_their_mean_size": 14.9}, "r²SCAN-D4 against ωB97M-V": {"on_each_member's_sign": {"agree": 4, "disagree": 0}, "on_each_pair's_order": {"agree": 6, "disagree": 0}, "mean_difference": 0.075, "mean_absolute_difference_as_percent_of_the_mean_size": 0.9, "mean_absolute_difference_in_changes_between_members_as_percent_of_their_mean_size": 19.5}, "B2GP-PLYP-D3(BJ) against ωB97M-V": {"on_each_member's_sign": {"agree": 4, "disagree": 0}, "on_each_pair's_order": {"agree": 6, "disagree": 0}, "mean_difference": -0.0875, "mean_absolute_difference_as_percent_of_the_mean_size": 0.8, "mean_absolute_difference_in_changes_between_members_as_percent_of_their_mean_size": 10.9}, "CCSD(T) against ωB97M-V": {"on_each_member's_sign": {"agree": 4, "disagree": 0}, "on_each_pair's_order": {"agree": 6, "disagree": 0}, "mean_difference": -0.0525, "mean_absolute_difference_as_percent_of_the_mean_size": 0.7, "mean_absolute_difference_in_changes_between_members_as_percent_of_their_mean_size": 16.0}}}, {"quantity": "the threshold at 0 K of dissociative attachment, with the electron on what remains, in eV", "methods_and_checks": ["A threshold is the least energy that an electron has to bring for the parts at rest, with no barrier or resonance calculated, and a negative one means that the step gives out energy. Single points in PySCF, in a triple-zeta basis with diffuse functions (quadruple zeta for CCSD(T)), on ωB97X-D3(BJ) structures, with a shared spin–orbit shift and, unless the value is vertical, zero-point energy. A member may never have been made. Each ion has the lowest form that any start reached. Other isomers weren't searched for, and may lie lower. Thresholds of attachment aren't checked against measurements."], "members": [{"member": "e⁻ + MgCl(NHMe) → Mg(NHMe)⁻ + Cl", "ωB97M-V": 3.81, "PBE0-D3(BJ)": 3.67, "r²SCAN-D4": 3.81, "B2GP-PLYP-D3(BJ)": 3.79, "CCSD(T)": 3.73}, {"member": "e⁻ + SiCl(NHMe) → Si(NHMe)⁻ + Cl", "note": "The methods disagree on the spin of Si(NHMe)⁻: the singlet is lower in ωB97M-V, by up to 0.05 eV. The relaxed Si(NHMe)⁻ is taken as the triplet in every method.", "ωB97M-V": 4.66, "PBE0-D3(BJ)": 4.32, "r²SCAN-D4": 4.27, "B2GP-PLYP-D3(BJ)": 4.48, "CCSD(T)": 4.42}, {"member": "e⁻ + SeCl(NHMe) → Se(NHMe)⁻ + Cl", "ωB97M-V": 1.23, "PBE0-D3(BJ)": 1.33, "r²SCAN-D4": 1.32, "B2GP-PLYP-D3(BJ)": 1.19, "CCSD(T)": 1.13}, {"member": "e⁻ + TeCl(NHMe) → Te(NHMe)⁻ + Cl", "ωB97M-V": 1.21, "PBE0-D3(BJ)": 1.28, "r²SCAN-D4": 1.28, "B2GP-PLYP-D3(BJ)": 1.2, "CCSD(T)": 1.14}], "agreement": {"margin": 0.05, "all methods": {"on_each_member's_sign": {"agree": 4, "disagree": 0}, "on_each_pair's_order": {"agree": 5, "disagree": 0, "too_close_to_tell": 1}}, "PBE0-D3(BJ) against ωB97M-V": {"on_each_member's_sign": {"agree": 4, "disagree": 0}, "on_each_pair's_order": {"agree": 5, "disagree": 0, "too_close_to_tell": 1}, "mean_difference": -0.0775, "mean_absolute_difference_as_percent_of_the_mean_size": 6.0, "mean_absolute_difference_in_changes_between_members_as_percent_of_their_mean_size": 11.8}, "r²SCAN-D4 against ωB97M-V": {"on_each_member's_sign": {"agree": 4, "disagree": 0}, "on_each_pair's_order": {"agree": 5, "disagree": 0, "too_close_to_tell": 1}, "mean_difference": -0.0575, "mean_absolute_difference_as_percent_of_the_mean_size": 5.0, "mean_absolute_difference_in_changes_between_members_as_percent_of_their_mean_size": 11.7}, "B2GP-PLYP-D3(BJ) against ωB97M-V": {"on_each_member's_sign": {"agree": 4, "disagree": 0}, "on_each_pair's_order": {"agree": 5, "disagree": 0, "too_close_to_tell": 1}, "mean_difference": -0.0625, "mean_absolute_difference_as_percent_of_the_mean_size": 2.3, "mean_absolute_difference_in_changes_between_members_as_percent_of_their_mean_size": 4.1}, "CCSD(T) against ωB97M-V": {"on_each_member's_sign": {"agree": 4, "disagree": 0}, "on_each_pair's_order": {"agree": 5, "disagree": 0, "too_close_to_tell": 1}, "mean_difference": -0.123, "mean_absolute_difference_as_percent_of_the_mean_size": 4.5, "mean_absolute_difference_in_changes_between_members_as_percent_of_their_mean_size": 4.1}}}]}